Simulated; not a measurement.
{"formula": "C20H17N3", "space_group": "P2_1", "property": "electric field gradients and quadrupole couplings", "method": {"name": "r²SCAN+rVV10", "program": "dft", "known_error": "In our tests on 74 crystals, 83 quadrupole couplings of various elements lay typically 10% from the measured ones, and within 25% four times in five, though small ones can be far off."}, "notes": ["The gradients are for atoms at rest. Vzz is the tensor's principal value of largest size. A coupling is the size of eQVzz/h, for the isotope's tabulated quadrupole moment Q (Stone, IAEA, INDC(NDS)-0833, 2021). A site's number counts its element's sites in the structure's order.", "Our tests had no ²H, and no ¹⁴N in a molecule. Where water or a CH₃, NH₃ or NH₄ group turns, a measured coupling is an average, and can be far smaller."], "caution": "The crystal's structure or ground state is in some doubt; see the notes after the results.", "values": {"sites": {"C1": {"Vzz_1e21_V_per_m2": -2.75, "asymmetry": 0.35}, "C2": {"Vzz_1e21_V_per_m2": 3.35, "asymmetry": 0.25}, "C3": {"Vzz_1e21_V_per_m2": -3.4, "asymmetry": 0.1}, "C4": {"Vzz_1e21_V_per_m2": 1.54, "asymmetry": 0.56}, "C5": {"Vzz_1e21_V_per_m2": 2.56, "asymmetry": 0.54}, "C6": {"Vzz_1e21_V_per_m2": -2.29, "asymmetry": 0.71}, "C7": {"Vzz_1e21_V_per_m2": 1.51, "asymmetry": 0.63}, "C8": {"Vzz_1e21_V_per_m2": 3.71, "asymmetry": 0.25}, "C9": {"Vzz_1e21_V_per_m2": -2.66, "asymmetry": 0.33}, "C10": {"Vzz_1e21_V_per_m2": 3.35, "asymmetry": 0.15}, "C11": {"Vzz_1e21_V_per_m2": 3.06, "asymmetry": 0.35}, "C12": {"Vzz_1e21_V_per_m2": 3.04, "asymmetry": 0.31}, "C13": {"Vzz_1e21_V_per_m2": -3.36, "asymmetry": 0.11}, "C14": {"Vzz_1e21_V_per_m2": 0.9, "asymmetry": 0.67}, "C15": {"Vzz_1e21_V_per_m2": 2.68, "asymmetry": 0.15}, "C16": {"Vzz_1e21_V_per_m2": -0.76, "asymmetry": 0.74}, "C17": {"Vzz_1e21_V_per_m2": 2.1, "asymmetry": 0.58}, "C18": {"Vzz_1e21_V_per_m2": 2.87, "asymmetry": 0.08}, "C19": {"Vzz_1e21_V_per_m2": 3.61, "asymmetry": 0.03}, "C20": {"Vzz_1e21_V_per_m2": 0.37, "asymmetry": 0.62}, "H1": {"Vzz_1e21_V_per_m2": 2.77, "asymmetry": 0.1, "isotope": "2H", "quadrupole_coupling_size_MHz": 0.191, "highest_NQR_line_MHz": 0.148}, "H2": {"Vzz_1e21_V_per_m2": 2.69, "asymmetry": 0.07, "isotope": "2H", "quadrupole_coupling_size_MHz": 0.186, "highest_NQR_line_MHz": 0.143}, "H3": {"Vzz_1e21_V_per_m2": 2.71, "asymmetry": 0.05, "isotope": "2H", "quadrupole_coupling_size_MHz": 0.188, "highest_NQR_line_MHz": 0.143}, "H4": {"Vzz_1e21_V_per_m2": 2.87, "asymmetry": 0.08, "isotope": "2H", "quadrupole_coupling_size_MHz": 0.198, "highest_NQR_line_MHz": 0.152}, "H5": {"Vzz_1e21_V_per_m2": 2.87, "asymmetry": 0.05, "isotope": "2H", "quadrupole_coupling_size_MHz": 0.198, "highest_NQR_line_MHz": 0.151}, "H6": {"Vzz_1e21_V_per_m2": 2.86, "asymmetry": 0.08, "isotope": "2H", "quadrupole_coupling_size_MHz": 0.197, "highest_NQR_line_MHz": 0.152}, "H7": {"Vzz_1e21_V_per_m2": 2.71, "asymmetry": 0.01, "isotope": "2H", "quadrupole_coupling_size_MHz": 0.187, "highest_NQR_line_MHz": 0.141}, "H8": {"Vzz_1e21_V_per_m2": 2.72, "asymmetry": 0.07, "isotope": "2H", "quadrupole_coupling_size_MHz": 0.188, "highest_NQR_line_MHz": 0.144}, "H9": {"Vzz_1e21_V_per_m2": 2.67, "asymmetry": 0.04, "isotope": "2H", "quadrupole_coupling_size_MHz": 0.184, "highest_NQR_line_MHz": 0.14}, "H10": {"Vzz_1e21_V_per_m2": 2.76, "asymmetry": 0.03, "isotope": "2H", "quadrupole_coupling_size_MHz": 0.191, "highest_NQR_line_MHz": 0.144}, "H11": {"Vzz_1e21_V_per_m2": 2.86, "asymmetry": 0.07, "isotope": "2H", "quadrupole_coupling_size_MHz": 0.198, "highest_NQR_line_MHz": 0.152}, "H12": {"Vzz_1e21_V_per_m2": 2.95, "asymmetry": 0.09, "isotope": "2H", "quadrupole_coupling_size_MHz": 0.204, "highest_NQR_line_MHz": 0.158}, "H13": {"Vzz_1e21_V_per_m2": 2.9, "asymmetry": 0.05, "isotope": "2H", "quadrupole_coupling_size_MHz": 0.201, "highest_NQR_line_MHz": 0.153}, "H14": {"Vzz_1e21_V_per_m2": 2.83, "asymmetry": 0.02, "isotope": "2H", "quadrupole_coupling_size_MHz": 0.196, "highest_NQR_line_MHz": 0.148}, "H15": {"Vzz_1e21_V_per_m2": 2.74, "asymmetry": 0.02, "isotope": "2H", "quadrupole_coupling_size_MHz": 0.189, "highest_NQR_line_MHz": 0.143}, "H16": {"Vzz_1e21_V_per_m2": 2.87, "asymmetry": 0.04, "isotope": "2H", "quadrupole_coupling_size_MHz": 0.198, "highest_NQR_line_MHz": 0.151}, "H17": {"Vzz_1e21_V_per_m2": 2.8, "asymmetry": 0.01, "isotope": "2H", "quadrupole_coupling_size_MHz": 0.194, "highest_NQR_line_MHz": 0.146}, "N1": {"Vzz_1e21_V_per_m2": -7.3, "asymmetry": 0.37, "Vzz_axis": "towards a neighbouring C", "isotope": "14N", "quadrupole_coupling_size_MHz": 3.61, "highest_NQR_line_MHz": 3.04}, "N2": {"Vzz_1e21_V_per_m2": -7.13, "asymmetry": 0.05, "Vzz_axis": "at 87° to its shortest bond (to C)", "isotope": "14N", "quadrupole_coupling_size_MHz": 3.52, "highest_NQR_line_MHz": 2.68}, "N3": {"Vzz_1e21_V_per_m2": -7.45, "asymmetry": 0.35, "Vzz_axis": "towards a neighbouring C", "isotope": "14N", "quadrupole_coupling_size_MHz": 3.68, "highest_NQR_line_MHz": 3.09}}}, "structure": {"cell": {"a": 10.008, "b": 6.862, "c": 10.301, "beta": 91.29}, "sites": [["C", "2a", 0.0117, 0, 0.2679], ["C", "2a", 0.0112, 0.0401, 0.5063], ["C", "2a", 0.0186, 0.9892, 0.7472], ["C", "2a", 0.0808, 0.0497, 0.3855], ["C", "2a", 0.0827, 0.993, 0.1517], ["C", "2a", 0.0795, 0.0167, 0.6262], ["C", "2a", 0.1329, 0.5457, 0.5038], ["C", "2a", 0.192, 0.4052, 0.8548], ["C", "2a", 0.1973, 0.4949, 0.6239], ["C", "2a", 0.2159, 0.0423, 0.1501], ["C", "2a", 0.214, 0.5982, 0.399], ["C", "2a", 0.2157, 0.1076, 0.3781], ["C", "2a", 0.2192, 0.9958, 0.6451], ["C", "2a", 0.2412, 0.5859, 0.9278], ["C", "2a", 0.2828, 0.105, 0.2631], ["C", "2a", 0.3253, 0.5371, 0.0487], ["C", "2a", 0.3378, 0.4796, 0.6291], ["C", "2a", 0.351, 0.5869, 0.4072], ["C", "2a", 0.4126, 0.5215, 0.5222], ["C", "2a", 0.4501, 0.4195, 0.0193], ["H", "2a", 0.033, 0.9575, 0.0608], ["H", "2a", 0.1238, 0.3204, 0.9134], ["H", "2a", 0.1544, 0.6726, 0.9545], ["H", "2a", 0.1678, 0.6518, 0.3102], ["H", "2a", 0.2666, 0.0378, 0.0582], ["H", "2a", 0.2666, 0.1622, 0.4641], ["H", "2a", 0.264, 0.458, 0.1177], ["H", "2a", 0.2731, 0.3068, 0.8309], ["H", "2a", 0.2997, 0.6756, 0.8617], ["H", "2a", 0.3538, 0.6742, 0.0961], ["H", "2a", 0.3853, 0.1563, 0.2605], ["H", "2a", 0.389, 0.437, 0.718], ["H", "2a", 0.4113, 0.6263, 0.3253], ["H", "2a", 0.4253, 0.2713, 0.9888], ["H", "2a", 0.4828, 0.9092, 0.8957], ["H", "2a", 0.4798, 0.0058, 0.4723], ["H", "2a", 0.5056, 0.4862, 0.9405], ["N", "2a", 0.0183, 0.4636, 0.1481], ["N", "2a", 0.123, 0.4583, 0.7323], ["N", "2a", 0.331, 0.9769, 0.6757]], "relaxed_in": "r²SCAN+rVV10", "starting_structure": "a measured one from the Crystallography Open Database"}, "ground_state": {"method": "r²SCAN+rVV10", "program": "dft", "energy_above_hull_meV_per_atom": 197, "magnetic_order": "none"}, "notes_on_the_results": {"notes": ["By Löwdin's projections, N1's p orbital along the axis of Vzz holds 1.48 electrons, and the two across it 1.13 each on average; N2's p orbital along the axis of Vzz holds 1.51 electrons, and the two across it 1.18 each on average; N3's p orbital along the axis of Vzz holds 1.49 electrons, and the two across it 1.12 each on average. These counts move charge from anions to cations, so they compare only between sites with like neighbours, and to about 0.03 electron. In our tests such counts followed large changes of a gradient, but not always those of about 10%.", "The remaining notes are on the crystal's structure and ground state.", "In our tests on crystals of molecules, so narrow a gap in r²SCAN+rVV10 was typically 25 to 40% narrower than HSE06's, which may itself be too narrow."]}, "run_times": {"this_property": ["r²SCAN+rVV10 single point with electric field gradients (80 atoms, 54 k-points): 46 s on 16 vCPUs (Intel Xeon).", "r²SCAN+rVV10 single point (80 atoms, 54 k-points): 1.7 min on 16 vCPUs (Intel Xeon).", "Together these used 39 vCPU-minutes."]}}